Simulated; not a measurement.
{"series": "A molecule parts over two of the surface's atoms (the etchant: HF; the surface: hydroxylated monoclinic HfO₂(-111), with 2.3 terminal OH, 2.3 bridging OH and 2.3 H₂O per nm²; the atoms to which its halves are drawn: Hf and OH)", "what_changes": "the proton's relay", "about": "These values are gathered from the members' own records, and the series may have further members that aren't given here. A pair of members is compared in the methods that have both. The methods disagree on it if two put it in opposite orders, each by more than any stated margin, and it's otherwise too close to tell if one is within that margin. Signs are counted likewise. A percentage is null where the mean size is within the margin. Agreement between methods doesn't show that they're right.", "quantities": [{"quantity": "the barrier from the lowest earlier minimum on the surface to the saddle, in eV", "methods_and_checks": ["Plane-wave PAW DFT on slabs in the DFT code, with no zero-point terms. A learned potential proposed the structures, r²SCAN+rVV10 converged them, and any other method is a single point on those. This sort of step hasn't been checked against measurements. Where 17 saddles from the same search were set against experiments, mostly for small molecules on silicon and metals, r²SCAN+rVV10's energy from the gas was off by 0.38 eV on average (70% of their mean size), and too low in 16. RPBE has no dispersion term, so can put a state that dispersion binds, as it does a large adsorbed molecule, far too high. The methods' agreement is therefore also counted without it."], "members": [{"member": "HF", "note": "Its own record lists a doubt. Its path starts with one bond already parted, for which no saddle was located.", "r²SCAN+rVV10": 0.04, "HSE06-D3(BJ)": 0.04, "rev-vdW-DF2": 0.05, "RPBE": 0.05, "ωB97M-V": 0.03}, {"member": "H₂O", "note": "A path with no barrier was found."}, {"member": "NH₃", "note": "Only a later part of the step has a saddle."}, {"member": "none", "r²SCAN+rVV10": 0.09, "HSE06-D3(BJ)": 0.16, "rev-vdW-DF2": 0.17, "RPBE": 0.24, "ωB97M-V": 0.1}], "agreement": {"margin": 0.03, "all methods but RPBE": {"on_each_member's_sign": {"agree": 1, "disagree": 0, "too_close_to_tell": 1}, "on_each_pair's_order": {"agree": 1, "disagree": 0}}, "all methods": {"on_each_member's_sign": {"agree": 1, "disagree": 0, "too_close_to_tell": 1}, "on_each_pair's_order": {"agree": 1, "disagree": 0}}, "HSE06-D3(BJ) against r²SCAN+rVV10": {"on_each_member's_sign": {"agree": 2, "disagree": 0}, "on_each_pair's_order": {"agree": 1, "disagree": 0}, "mean_difference": 0.035, "mean_absolute_difference_as_percent_of_the_mean_size": 53.8, "mean_absolute_difference_in_changes_between_members_as_percent_of_their_mean_size": 140.0}, "rev-vdW-DF2 against r²SCAN+rVV10": {"on_each_member's_sign": {"agree": 2, "disagree": 0}, "on_each_pair's_order": {"agree": 1, "disagree": 0}, "mean_difference": 0.045, "mean_absolute_difference_as_percent_of_the_mean_size": 69.2, "mean_absolute_difference_in_changes_between_members_as_percent_of_their_mean_size": 140.0}, "ωB97M-V against r²SCAN+rVV10": {"on_each_member's_sign": {"agree": 1, "disagree": 0, "too_close_to_tell": 1}, "on_each_pair's_order": {"agree": 1, "disagree": 0}, "mean_difference": 0.0, "mean_absolute_difference_as_percent_of_the_mean_size": 15.4, "mean_absolute_difference_in_changes_between_members_as_percent_of_their_mean_size": 40.0}, "RPBE against r²SCAN+rVV10": {"on_each_member's_sign": {"agree": 2, "disagree": 0}, "on_each_pair's_order": {"agree": 1, "disagree": 0}, "mean_difference": 0.08, "mean_absolute_difference_as_percent_of_the_mean_size": 123.1, "mean_absolute_difference_in_changes_between_members_as_percent_of_their_mean_size": 280.0}}}, {"quantity": "the largest rise on the whole way from the reactants to the products, any desorption included, in eV", "methods_and_checks": ["Plane-wave PAW DFT on slabs in the DFT code, with no zero-point terms. A learned potential proposed the structures, r²SCAN+rVV10 converged them, and any other method is a single point on those. This sort of step hasn't been checked against measurements. Where 17 saddles from the same search were set against experiments, mostly for small molecules on silicon and metals, r²SCAN+rVV10's energy from the gas was off by 0.38 eV on average (70% of their mean size), and too low in 16. RPBE has no dispersion term, so can put a state that dispersion binds, as it does a large adsorbed molecule, far too high. The methods' agreement is therefore also counted without it."], "members": [{"member": "HF", "note": "Its own record lists a doubt. Its path starts with one bond already parted, for which no saddle was located. It includes the relay's own desorption. In r²SCAN+rVV10 its surface after the step lies 0.24 eV above the lowest product found, so a better way to the gas may need up to that much less.", "HSE06-D3(BJ)": 2.02, "rev-vdW-DF2": 1.93, "RPBE": 1.0, "ωB97M-V": 2.05}, {"member": "H₂O", "note": "A path with no barrier was found. The rise from the adsorbed complex is unknown."}, {"member": "NH₃", "note": "Only a later part of the step has a saddle."}, {"member": "none", "note": "In r²SCAN+rVV10 its surface after the step lies 0.17 eV above the lowest product found, so a better way to the gas may need up to that much less.", "r²SCAN+rVV10": 1.18, "HSE06-D3(BJ)": 1.07, "rev-vdW-DF2": 1.01, "RPBE": 0.38, "ωB97M-V": 1.12}]}, {"quantity": "the saddle's energy from the gas, in eV", "methods_and_checks": ["Plane-wave PAW DFT on slabs in the DFT code, with no zero-point terms. A learned potential proposed the structures, r²SCAN+rVV10 converged them, and any other method is a single point on those. This sort of step hasn't been checked against measurements. Where 17 saddles from the same search were set against experiments, mostly for small molecules on silicon and metals, r²SCAN+rVV10's energy from the gas was off by 0.38 eV on average (70% of their mean size), and too low in 16. RPBE has no dispersion term, so can put a state that dispersion binds, as it does a large adsorbed molecule, far too high. The methods' agreement is therefore also counted without it."], "members": [{"member": "HF", "note": "Its own record lists a doubt. Its path starts with one bond already parted, for which no saddle was located.", "r²SCAN+rVV10": -2.41, "HSE06-D3(BJ)": -2.2, "rev-vdW-DF2": -2.11, "RPBE": -1.42, "ωB97M-V": -2.27}, {"member": "H₂O", "note": "A path with no barrier was found."}, {"member": "NH₃", "note": "Only a later part of the step has a saddle."}, {"member": "none", "r²SCAN+rVV10": -0.72, "HSE06-D3(BJ)": -0.62, "rev-vdW-DF2": -0.59, "RPBE": -0.23, "ωB97M-V": -0.61}], "agreement": {"margin": 0.03, "all methods but RPBE": {"on_each_member's_sign": {"agree": 2, "disagree": 0}, "on_each_pair's_order": {"agree": 1, "disagree": 0}}, "all methods": {"on_each_member's_sign": {"agree": 2, "disagree": 0}, "on_each_pair's_order": {"agree": 1, "disagree": 0}}, "HSE06-D3(BJ) against r²SCAN+rVV10": {"on_each_member's_sign": {"agree": 2, "disagree": 0}, "on_each_pair's_order": {"agree": 1, "disagree": 0}, "mean_difference": 0.155, "mean_absolute_difference_as_percent_of_the_mean_size": 9.9, "mean_absolute_difference_in_changes_between_members_as_percent_of_their_mean_size": 6.5}, "rev-vdW-DF2 against r²SCAN+rVV10": {"on_each_member's_sign": {"agree": 2, "disagree": 0}, "on_each_pair's_order": {"agree": 1, "disagree": 0}, "mean_difference": 0.215, "mean_absolute_difference_as_percent_of_the_mean_size": 13.7, "mean_absolute_difference_in_changes_between_members_as_percent_of_their_mean_size": 10.1}, "ωB97M-V against r²SCAN+rVV10": {"on_each_member's_sign": {"agree": 2, "disagree": 0}, "on_each_pair's_order": {"agree": 1, "disagree": 0}, "mean_difference": 0.125, "mean_absolute_difference_as_percent_of_the_mean_size": 8.0, "mean_absolute_difference_in_changes_between_members_as_percent_of_their_mean_size": 1.8}, "RPBE against r²SCAN+rVV10": {"on_each_member's_sign": {"agree": 2, "disagree": 0}, "on_each_pair's_order": {"agree": 1, "disagree": 0}, "mean_difference": 0.74, "mean_absolute_difference_as_percent_of_the_mean_size": 47.3, "mean_absolute_difference_in_changes_between_members_as_percent_of_their_mean_size": 29.6}}}, {"quantity": "the reaction energy, in eV", "methods_and_checks": ["Plane-wave PAW DFT on slabs in the DFT code, with no zero-point terms. A learned potential proposed the structures, r²SCAN+rVV10 converged them, and any other method is a single point on those. This sort of step hasn't been checked against measurements. Where 17 saddles from the same search were set against experiments, mostly for small molecules on silicon and metals, r²SCAN+rVV10's energy from the gas was off by 0.38 eV on average (70% of their mean size), and too low in 16. RPBE has no dispersion term, so can put a state that dispersion binds, as it does a large adsorbed molecule, far too high. The methods' agreement is therefore also counted without it. A relay comes back unchanged, so it can't change this energy. Any differences here only show which forms of the surface and the product each case's search found."], "members": [{"member": "HF", "note": "Its own record lists a doubt. It's to the lowest product found. The path's own is -0.26 eV in r²SCAN+rVV10.", "r²SCAN+rVV10": -0.5, "HSE06-D3(BJ)": -0.45, "rev-vdW-DF2": -0.46, "RPBE": -0.57, "ωB97M-V": -0.48}, {"member": "H₂O", "note": "It's to the lowest product found. The path's own is -0.33 eV in r²SCAN+rVV10.", "r²SCAN+rVV10": -0.5, "HSE06-D3(BJ)": -0.45, "rev-vdW-DF2": -0.46, "RPBE": -0.57, "ωB97M-V": -0.48}, {"member": "NH₃", "note": "Its own record lists a doubt. It's to the lowest product found. The path's own is -0.29 eV in r²SCAN+rVV10.", "r²SCAN+rVV10": -0.5, "HSE06-D3(BJ)": -0.45, "rev-vdW-DF2": -0.46, "RPBE": -0.57, "ωB97M-V": -0.48}, {"member": "none", "note": "It's to the lowest product found. The path's own is -0.33 eV in r²SCAN+rVV10.", "r²SCAN+rVV10": -0.5, "HSE06-D3(BJ)": -0.45, "rev-vdW-DF2": -0.46, "RPBE": -0.57, "ωB97M-V": -0.48}], "agreement": {"margin": 0.03, "all methods but RPBE": {"on_each_member's_sign": {"agree": 4, "disagree": 0}, "on_each_pair's_order": {"agree": 0, "disagree": 0, "too_close_to_tell": 6}}, "all methods": {"on_each_member's_sign": {"agree": 4, "disagree": 0}, "on_each_pair's_order": {"agree": 0, "disagree": 0, "too_close_to_tell": 6}}, "HSE06-D3(BJ) against r²SCAN+rVV10": {"on_each_member's_sign": {"agree": 4, "disagree": 0}, "on_each_pair's_order": {"agree": 0, "disagree": 0, "too_close_to_tell": 6}, "mean_difference": 0.05, "mean_absolute_difference_as_percent_of_the_mean_size": 10.0, "mean_absolute_difference_in_changes_between_members_as_percent_of_their_mean_size": null}, "rev-vdW-DF2 against r²SCAN+rVV10": {"on_each_member's_sign": {"agree": 4, "disagree": 0}, "on_each_pair's_order": {"agree": 0, "disagree": 0, "too_close_to_tell": 6}, "mean_difference": 0.04, "mean_absolute_difference_as_percent_of_the_mean_size": 8.0, "mean_absolute_difference_in_changes_between_members_as_percent_of_their_mean_size": null}, "ωB97M-V against r²SCAN+rVV10": {"on_each_member's_sign": {"agree": 4, "disagree": 0}, "on_each_pair's_order": {"agree": 0, "disagree": 0, "too_close_to_tell": 6}, "mean_difference": 0.02, "mean_absolute_difference_as_percent_of_the_mean_size": 4.0, "mean_absolute_difference_in_changes_between_members_as_percent_of_their_mean_size": null}, "RPBE against r²SCAN+rVV10": {"on_each_member's_sign": {"agree": 4, "disagree": 0}, "on_each_pair's_order": {"agree": 0, "disagree": 0, "too_close_to_tell": 6}, "mean_difference": -0.07, "mean_absolute_difference_as_percent_of_the_mean_size": 14.0, "mean_absolute_difference_in_changes_between_members_as_percent_of_their_mean_size": null}}}, {"quantity": "the adsorption energy, in eV", "methods_and_checks": ["Plane-wave PAW DFT on slabs in the DFT code, with no zero-point terms. A learned potential proposed the structures, r²SCAN+rVV10 converged them, and any other method is a single point on those. This sort of step hasn't been checked against measurements. Where 17 saddles from the same search were set against experiments, mostly for small molecules on silicon and metals, r²SCAN+rVV10's energy from the gas was off by 0.38 eV on average (70% of their mean size), and too low in 16. RPBE has no dispersion term, so can put a state that dispersion binds, as it does a large adsorbed molecule, far too high. The methods' agreement is therefore also counted without it."], "members": [{"member": "H₂O", "HSE06-D3(BJ)": -1.66, "rev-vdW-DF2": -1.58, "RPBE": -0.71, "ωB97M-V": -1.68}, {"member": "NH₃", "note": "Its own record lists a doubt. Its path starts with one bond already parted, for which no saddle was located.", "HSE06-D3(BJ)": -2.08, "rev-vdW-DF2": -1.98, "RPBE": -1.05, "ωB97M-V": -2.03}, {"member": "none", "r²SCAN+rVV10": -0.81, "HSE06-D3(BJ)": -0.78, "rev-vdW-DF2": -0.77, "RPBE": -0.47, "ωB97M-V": -0.71}]}]}